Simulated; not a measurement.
{"formula": "Co3NiAl4", "space_group": "P4/mmm", "property": "relaxed structure and formation energy", "method": {"name": "r²SCAN", "program": "dft", "known_error": "On magnetic metals in our tests, it missed measured formation enthalpies by 0.08 eV per atom and volumes by 2% on average. Its competing phases and elements may have used any of our builds. Put on one zero, their energies agreed within 0.13 meV per atom in nine of ten, but about one magnetic run in fifty ended in another state."}, "notes": ["A learned potential took the relaxation's first steps, and DFT finished it. No distortion of lower symmetry was looked for, except any that an order of spins or orbitals brings, so the crystal may be unstable against one.", "The hull is built from a list of measured and predicted phases of these elements, in the same method. Most of those were relaxed by a learned potential and then loosely by DFT, which in a few left the potential's cell as it was.", "In our tests the cohesive energies of 22 transition metals missed by 0.4 eV per atom on average, and a compound carries its elements' errors in proportion.", "The states at the Fermi level are averaged over about 0.1 eV.", "A label such as Co1 counts that element's sites, in the structure's order.", "The formation energy is relative to ferromagnetic fcc Co (lower in r²SCAN than its usual form), ferromagnetic fcc Ni and fcc Al.", "Our list of phases has no other structure of this formula, so none was compared.", "r²SCAN puts the magnetic metals Cr, Fe and Co too low in energy beside many of their compounds, so one that has been made can seem unstable, most of all where that element is among its competing phases. In our tests, the formation energies of CoSb, Co₂P, Zr₂Co, HfCo₂, FeGe, FeSi and Cr₃Si lay about 0.1 to 0.2 eV per atom above measured ones, but those of Pt's alloys with Cr or Fe (CrPt₃, FePt, FePt₃ and Fe₃Pt) lay about as far below.", "r²SCAN can give a metal moments that are too large, or that the real one lacks, and can choose the wrong order."], "caution": "Some of these results are doubtful; see the notes after them.", "structure": {"cell": {"a": 2.846, "c": 11.359}, "sites": [["Co", "1a", 0, 0, 0], ["Co", "2g", 0, 0, 0.2507], ["Ni", "1b", 0, 0, 0.5], ["Al", "2h", 0.5, 0.5, 0.1243], ["Al", "2h", 0.5, 0.5, 0.3725]], "relaxed_in": "r²SCAN", "before_relaxation": {"source": "a calculated one from the Alexandria database", "space_group": "P4/mmm", "cell": {"a": 2.838, "c": 11.662}, "sites": [["Co", "1a", 0, 0, 0], ["Co", "2g", 0, 0, 0.248], ["Ni", "1b", 0, 0, 0.5], ["Al", "2h", 0.5, 0.5, 0.1241], ["Al", "2h", 0.5, 0.5, 0.3719]]}}, "values": {"formation_energy_eV_per_atom": -0.571, "energy_above_hull_meV_per_atom": 5, "cohesive_energy_eV_per_atom": 4.72, "band_gap_eV": 0.0, "states_at_fermi_level_per_eV_per_atom": 0.29, "unenhanced_sommerfeld_coefficient_mJ_per_K2_per_mol_of_atoms": 0.69, "density_g_per_cm3": 6.2, "volume_Å3_per_atom": 11.5, "magnetic_order": "antiferromagnetic", "kind_of_order_is_decided_in_this_method": true, "net_moment_μB_per_formula_unit": 0.0, "dimensions_of_bonding": 3, "is_polar": false, "nearest_neighbours_Å": {"Co–Al": 2.44, "Ni–Al": 2.48}, "neighbours": {"Co1": "8 Al at 2.46 Å and 6 Co at 2.85 Å", "Co2": "8 Al (4 at 2.44 and 4 at 2.47 Å), 1 Ni at 2.83 Å and 5 Co at 2.85 Å", "Ni": "8 Al at 2.48 Å, 2 Co at 2.83 Å and 4 Ni at 2.85 Å", "Al1": "8 Co (4 at 2.46 and 4 at 2.47 Å) and 6 Al (2 at 2.82 and 4 at 2.85 Å)", "Al2": "4 Co at 2.44 Å, 4 Ni at 2.48 Å and 6 Al (1 at 2.82, 4 at 2.85 and 1 at 2.90 Å)"}, "lowest_mixture_of_other_formulas": [{"formula": "CoAl", "space_group": "Pm-3m", "share_of_atoms": 0.5, "formation_energy_eV_per_atom": -0.537, "structure_is_from": "the Materials Project"}, {"formula": "CoNiAl2", "space_group": "Fm-3m", "share_of_atoms": 0.5, "formation_energy_eV_per_atom": -0.613, "structure_is_by_analogy": true}], "energy_above_that_mixture_meV_per_atom": 5}, "notes_on_the_results": {"notes": ["The relaxed crystal is itself among the listed phases, one from Alexandria.", "In its magnetic order, a distortion strains the crystal by up to 1.2%, which is averaged out in the structure that is given.", "Its electrons could fill whole bands, but these overlap the next by at least 1.30 eV."]}, "run_times": {"relaxation_and_ground_state": ["The learned potential PET-OMat, first guess at the structure, which DFT may not use (8 atoms): 8 s on 4 vCPUs (AMD EPYC).", "r²SCAN single point, 11 runs: from 9 s (8 atoms, 98 k-points, spin-polarised) to 32 s (16 atoms, 242 k-points, spin-polarised, light settings) on 4 vCPUs (AMD EPYC), summing to 3.3 min.", "r²SCAN single point, 8 runs (spin-polarised): from 11 s (16 atoms, 256 k-points, light settings) to 29 s (32 atoms, 128 k-points, light settings) on 16 vCPUs (AMD EPYC), summing to 2.2 min.", "r²SCAN relaxation, 4 runs (spin-polarised): from 11 s (8 atoms, 392 k-points, 5 steps) to 25 s (16 atoms, 504 k-points, 4 steps) on 16 vCPUs (AMD EPYC), summing to 76 s.", "r²SCAN single point (16 atoms, 256 k-points, spin-polarised, light settings): 3.1 min on 4 vCPUs (AMD EPYC).", "r²SCAN single point with band energies (16 atoms, 504 k-points, bands at 240 k-points, spin-polarised): 28 s on 16 vCPUs (AMD EPYC).", "Together these used 89 vCPU-minutes."]}}